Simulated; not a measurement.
{"formula": "ZnSc2S4", "space_group": "Fd-3m", "property": "relaxed structure and ground state", "method": {"name": "RPBE", "program": "dft", "in_general": "The crystal is relaxed with density functional theory in a plane-wave PAW code, using RPBE, a GGA functional, with spin. DFT starts from a learned potential's guess (PET-MAD or PET-OMat) where that lies near the starting structure, and from the starting structure too where the guess goes far. A few collinear magnetic orders are tried wherever a moment survives, and the relaxation keeps the starting symmetry unless such an order lowers it. All this is at 0 K, for perfectly ordered crystals, without zero-point energy, spin–orbit coupling, a Hubbard U or long-range dispersion forces."}, "structure": {"origin_choice": 2, "cell": {"a": 10.658}, "sites": [["Zn", "8a", 0.125, 0.125, 0.125], ["Sc", "16d", 0.5, 0.5, 0.5], ["S", "32e", 0.2555, 0.2555, 0.2555]], "relaxed_in": "RPBE", "starting_structure": "a calculated one from the Materials Project", "before_relaxation": {"space_group": "Fd-3m", "origin_choice": 2, "cell": {"a": 10.5}, "sites": [["Zn", "8a", 0.125, 0.125, 0.125], ["Sc", "16d", 0.5, 0.5, 0.5], ["S", "32e", 0.2544, 0.2544, 0.2544]]}}, "values": {"volume_Å3_per_atom": 21.62, "density_g_per_cm3": 3.11, "formation_energy_eV_per_atom": -1.541, "band_gap_eV": 0.72, "least_direct_gap_eV": 0.72, "magnetic_order": "none"}, "notes_on_the_results": {"notes": ["Relaxed ZnSc₂S₄: space group Fd-3m, 14 atoms in the primitive cell, 21.62 Å³ per atom, 3.11 g/cm³", "Neighbours: Zn has 4 S at 2.41 Å [ZnS₄ tetrahedron]. Sc has 6 S at 2.61 Å [ScS₆ octahedron]. S has 1 Zn at 2.41 Å and 3 Sc at 2.61 Å. The shortest Sc–Sc distance is 3.77 Å.", "Formation energy: −1.541 eV per atom, from hcp Zn (space group P6_3/mmc), hcp Sc (space group P6_3/mmc, ferromagnetic in RPBE, unlike the real metal) and orthorhombic S₈ (space group Fddd).", "Magnetism: no moments survive from a start with parallel spins.", "Band gap (RPBE): 0.72 eV, direct, at Γ."]}, "run_times": {"this_calculation": ["RPBE single point, 3 runs (14 atoms): from 4 s (128 k-points) to 5 s (5×5×5 k-mesh) on 4 vCPUs (AMD EPYC), summing to 14 s.", "RPBE relaxation (14 atoms, 4×4×4 k-mesh, 5 steps): 7 s on 4 vCPUs (AMD EPYC).", "RPBE single point with band energies, 2 runs (14 atoms, 4×4×4 k-mesh): 4 s (bands at 2 k-points) and 7 s (bands at 32 k-points) on 4 vCPUs (AMD EPYC).", "Together these used 2.1 vCPU-minutes."]}}